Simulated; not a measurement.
{"formula": "FrAmBr6", "space_group": "R-3m", "property": "effective masses", "method": {"name": "r²SCAN+rVV10 without spin–orbit coupling or phonons, as the bare bands' conductivity masses, averaged over each edge's carriers at 300 K", "program": "The DFT code and BoltzTraP2 26.3.1", "known_error": "We have no test on magnets or on f bands, whose masses depend strongly on the functional."}, "notes": ["A carrier's mass is the harmonic mean over directions.", "The distance to the next band is the least at one k-point, among the states within 0.1 eV of the edge.", "The masses are averaged over magnetic domains.", "The moments are held in their order, which a real crystal may have lost at 300 K. Another order, even of nearly the same energy, can halve or double a heavy mass.", "In reality an actinide's 5f bands are much changed by spin–orbit coupling and by correlation, which are left out, so the figures for any edge that is made of them are only a rough guide.", "The remaining notes are on the crystal's structure and ground state.", "Nearly all the compounds of Am and Fr from which the hull is built are copies of like elements' compounds, so a missing competing phase is likelier than usual.", "A partly filled 5f shell has several states in r²SCAN, and a calculation can end in one that is up to 0.1 eV per atom above the lowest, with another gap and another ranking of the magnetic orders. In our tests against measurement, r²SCAN bound trivalent americium too weakly, by about 0.8 eV for each Am atom, and tetravalent by 0.4. So it can make americium divalent where it really isn't.", "The ground state's moments on americium are the spins alone, without the orbital moments that spin–orbit coupling brings. In trivalent americium, the usual kind, the orbital moment cancels the spin, so americium may really have no moment.", "r²SCAN puts the filled 5f levels of americium too high and the empty ones too low, so the real gap may be much wider than r²SCAN's, as it was by 1.5 to 2 eV in our tests of three dioxides.", "The ground state's two gaps alone don't show whether spin–orbit coupling has inverted the bands.", "r²SCAN+rVV10 can choose the wrong magnetic order, or give one to a crystal that really has none."], "caution": "Some of these results are doubtful; see the notes after them.", "structure": {"cell": {"a": 10.439, "c": 9.413}, "sites": [["Fr", "3a", 0, 0, 0], ["Am", "3b", 0, 0, 0.5], ["Br", "18h", 0.1215, 0.8785, 0.6664]], "relaxed_in": "r²SCAN+rVV10", "starting_structure": "a guess, made by putting other elements into another crystal's structure, with its cell estimated from like compounds, by learned potentials and a fit to DFT's volumes"}, "values": {"electron_mass_mₑ": 2.0, "electron_masses_by_direction_mₑ": {"in the ab plane": 2.5, "along c": 1.5}, "electron_density_of_states_mass_mₑ": 2.8, "effective_density_of_conduction_states_at_300_K_per_cm3": 1.2e+20, "distance_to_the_next_conduction_band_of_its_spin_eV": 0.09, "hole_mass_mₑ": 1.6, "hole_masses_by_direction_mₑ": {"in the ab plane": 1.2, "along c": 7.0}, "hole_density_of_states_mass_mₑ": 2.0, "effective_density_of_valence_states_at_300_K_per_cm3": 7.2e+19, "distance_to_the_next_valence_band_of_its_spin_eV": 0.17}, "ground_state": {"method": "r²SCAN+rVV10", "program": "dft", "energy_above_hull_meV_per_atom": 134, "magnetic_order": "antiferromagnetic"}, "notes_on_the_results": {"notes": ["The gap of these bands, 0.12 eV, is well under HSE06's, 0.66, so their edges may be other states than the real ones, or have other shapes.", "The magnetic cell is twice as large as the crystal's primitive cell. That folds the bands, so the next band can be the same one, brought from another wavevector.", "The remaining notes are on the crystal's structure and ground state.", "In its magnetic order, a distortion strains the crystal by up to 0.8% and shifts atoms by up to 0.04 Å, which is averaged out in the structure that is given."]}, "run_times": {"this_property": ["r²SCAN+rVV10 single point with band energies, 5 runs (16 atoms, 72 k-points, spin-polarised): from 72 s (bands at 38 k-points) to 4.0 min (bands at 320 k-points) on 16 vCPUs (Intel Xeon), summing to 14 min.", "BoltzTraP2, band interpolation and Boltzmann transport (16 atoms, 14 bands, 517 irreducible k-points): 7 s on 4 vCPUs (AMD EPYC).", "Together these used 3.7 vCPU-hours."]}}